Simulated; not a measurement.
{"formula": "BaMnSn2Se4", "space_group": "Cmcm", "property": "effective masses", "method": {"name": "r²SCAN+rVV10 without spin–orbit coupling or phonons, as the bare bands' conductivity masses, averaged over each edge's carriers at 300 K", "program": "The DFT code and BoltzTraP2 26.3.1", "known_error": "We have no test on magnets, whose masses depend strongly on the functional."}, "notes": ["A carrier's mass is the harmonic mean over directions.", "The distance to the next band is the least at one k-point, among the states within 0.1 eV of the edge.", "The masses are averaged over magnetic domains.", "Spin–orbit coupling on its heavy atoms can change the masses markedly.", "The moments are held in their order, which a real crystal may have lost at 300 K. Another order, even of nearly the same energy, can halve or double a heavy mass.", "The remaining notes are on the crystal's structure and ground state.", "Without a U, the gap in r²SCAN+rVV10 of a compound with moments on an open d shell can be several times too narrow.", "r²SCAN+rVV10 can choose the wrong magnetic order, or give one to a crystal that really has none."], "structure": {"cell": {"a": 4.265, "b": 14.354, "c": 14.79}, "sites": [["Ba", "4c", 0, 0.1113, 0.25], ["Mn", "4c", 0, 0.841, 0.25], ["Sn", "8f", 0, 0.3702, 0.0488], ["Se", "4a", 0, 0, 0], ["Se", "4c", 0, 0.4362, 0.25], ["Se", "8f", 0, 0.2718, 0.6214]], "relaxed_in": "r²SCAN+rVV10", "starting_structure": "a calculated one from the Alexandria database"}, "values": {"electron_mass_mₑ": 0.7, "electron_masses_by_direction_mₑ": {"along c": 0.59, "along a": 0.72, "along b": 0.81}, "electron_density_of_states_mass_mₑ": 0.67, "effective_density_of_conduction_states_at_300_K_per_cm3": 1.4e+19, "distance_to_the_next_conduction_band_of_its_spin_eV": 0.02, "hole_mass_mₑ": 0.23, "hole_masses_by_direction_mₑ": {"along a": 0.14, "along b": 0.3, "along c": 0.35}, "hole_density_of_states_mass_mₑ": 0.23, "effective_density_of_valence_states_at_300_K_per_cm3": 2.7e+18, "distance_to_the_next_valence_band_of_its_spin_eV": 0.37}, "ground_state": {"method": "r²SCAN+rVV10", "program": "dft", "energy_above_hull_meV_per_atom": 85, "magnetic_order": "antiferromagnetic"}, "notes_on_the_results": {"notes": ["The magnetic cell is twice as large as the crystal's primitive cell. That folds the bands, so the next band can be the same one, brought from another wavevector."]}, "run_times": {"this_property": ["r²SCAN+rVV10 single point with band energies, 6 runs (32 atoms, 48 k-points, spin-polarised): from 62 s (bands at 24 k-points) to 6.7 min (bands at 255 k-points) on 16 vCPUs (AMD EPYC), summing to 27 min.", "BoltzTraP2, band interpolation and Boltzmann transport (32 atoms, 18 bands, 591 irreducible k-points): 12 s on 4 vCPUs (AMD EPYC).", "Together these used 7.1 vCPU-hours."]}}